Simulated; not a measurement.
{"formula": "C13H15NO5S", "space_group": "P-1", "property": "Bader charges", "method": {"name": "r²SCAN+rVV10, with Bader's analysis of the density", "program": "our DFT code", "known_error": "In our tests on over 100 crystals, our DFT code's and VASP's mean charges of an element differed by 0.01 e in the median, and by about 0.3 e at most, in perchlorates, where our DFT code's match a calculation with all the electrons."}, "notes": ["Sites are numbered by element in the order of the structure's list, and are given only where an element's atoms differ by 0.05 e or more.", "A Bader charge is not an oxidation state: in a salt it's usually smaller, and in an alloy it also counts how the atoms share the space.", "Our own script averages the atoms' charges, and gives any maximum of the density on a bond between two like atoms of a non-metal or metalloid to those atoms.", "The remaining notes are on the crystal's structure and ground state.", "In a crystal of molecules, the gap in r²SCAN+rVV10 was typically 35 to 45% narrower than by G₀W₀ in our tests."], "values": {"mean_charges_e": {"C": 0.28, "H": 0.06, "O": -1.25, "N": -1.4, "S": 3.19}, "charges_of_unlike_sites_e": {"C1": 0.44, "C2": 0.41, "C3": 0.63, "C4": -0.01, "C5": 1.65, "C6": 0.31, "C7": -0.01, "C8": -0.02, "C9": 0.44, "C10": -0.22, "C11": -0.03, "C12": -0.01, "C13": 0.0, "H1": 0.03, "H2": 0.1, "H3": 0.05, "H4": 0.04, "H5": 0.04, "H6": 0.05, "H7": 0.08, "H8": 0.02, "H9": 0.04, "H10": 0.08, "H11": 0.11, "H12": 0.1, "H13": 0.07, "H14": 0.03, "H15": 0.07, "O1": -1.15, "O2": -1.38, "O3": -1.15, "O4": -1.22, "O5": -1.38}, "mean_basin_volumes_Å3": {"C": 9.3, "H": 6.4, "O": 16.4, "N": 10.6, "S": 5.6}}, "structure": {"cell": {"a": 7.815, "b": 8.059, "c": 10.562, "alpha": 90.55, "beta": 80.39, "gamma": 79.78}, "sites": [["C", "2i", 0.0149, 0.2543, 0.1883], ["C", "2i", 0.0489, 0.8798, 0.3247], ["C", "2i", 0.1373, 0.0051, 0.2804], ["C", "2i", 0.1255, 0.5938, 0.7686], ["C", "2i", 0.1374, 0.0878, 0.6097], ["C", "2i", 0.1776, 0.6134, 0.4157], ["C", "2i", 0.3204, 0.9703, 0.2146], ["C", "2i", 0.3183, 0.1066, 0.8887], ["C", "2i", 0.3836, 0.2152, 0.5447], ["C", "2i", 0.4013, 0.8083, 0.1635], ["C", "2i", 0.4242, 0.0956, 0.2064], ["C", "2i", 0.3974, 0.9429, 0.8449], ["C", "2i", 0.4201, 0.232, 0.8863], ["H", "2i", 0.0316, 0.8342, 0.8712], ["H", "2i", 0.074, 0.6583, 0.4969], ["H", "2i", 0.0804, 0.5077, 0.7068], ["H", "2i", 0.1337, 0.2901, 0.1338], ["H", "2i", 0.1561, 0.5262, 0.8532], ["H", "2i", 0.1842, 0.4793, 0.3964], ["H", "2i", 0.1778, 0.1367, 0.9253], ["H", "2i", 0.2452, 0.6311, 0.7173], ["H", "2i", 0.3021, 0.6371, 0.4395], ["H", "2i", 0.3197, 0.8437, 0.8505], ["H", "2i", 0.3652, 0.2228, 0.2413], ["H", "2i", 0.3639, 0.3588, 0.9245], ["H", "2i", 0.4112, 0.1576, 0.4482], ["H", "2i", 0.4114, 0.3428, 0.5432], ["H", "2i", 0.4633, 0.1373, 0.6047], ["O", "2i", 0.0589, 0.1684, 0.3023], ["O", "2i", 0.156, 0.7018, 0.0655], ["O", "2i", 0.1997, 0.2334, 0.5981], ["O", "2i", 0.2265, 0.9518, 0.573], ["O", "2i", 0.3592, 0.4929, 0.1672], ["N", "2i", 0.1323, 0.7082, 0.3037], ["S", "2i", 0.2618, 0.6615, 0.1639]], "relaxed_in": "r²SCAN+rVV10", "starting_structure": "a measured one from the Crystallography Open Database"}, "ground_state": {"method": "r²SCAN+rVV10", "program": "our DFT code", "energy_above_hull_meV_per_atom": 257, "magnetic_order": "none"}, "notes_on_the_results": {"notes": ["The basins leave out 2% of the cell, where the density is under 0.001 electrons per bohr³."]}, "run_times": {"this_property": ["Our DFT code, r²SCAN+rVV10 single point with Bader charges (70 atoms, 72 k-points): 44 s on 16 vCPUs (Intel Xeon)."]}}